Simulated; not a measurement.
{"series": "A molecule breaks one of a surface atom's bonds (the etchant: HCl; the proton's relay: none; the surface: Si(100)-(2×1), with one Cl on each dimer atom; the site: 1; the bond: to *Si (a back bond); the atom's end groups: Cl; the atom's bonds to the solid: 3)", "what_changes": "the dopant", "about": "These values are gathered from the members' own records, and the series may have further members that aren't given here. A pair of members is compared in the methods that have both. The methods disagree on it if two put it in opposite orders, each by more than any stated margin, and it's otherwise too close to tell if one is within that margin. Signs are counted likewise. A percentage is null where the mean size is within the margin. Agreement between methods doesn't show that they're right.", "quantities": [{"quantity": "the adsorption energy, in eV", "methods_and_checks": ["Plane-wave PAW DFT on slabs in VASP 6.6.1, with no zero-point terms. A learned potential proposed the structures, r²SCAN+rVV10 converged them, and any other method is a single point on those. Where 17 saddles from the same search were set against experiments, mostly for small molecules on silicon and metals, r²SCAN+rVV10's energy from the gas was off by 0.38 eV on average (70% of their mean size), and too low in 16. Against seven measured activation energies of eliminations from silanes, halodisilanes and germanes in the gas, r²SCAN+rVV10 with zero-point terms was off by 0.18 eV on average (8%), and missed our mark on the changes between like reactions (0.28 eV off, or about 100% of their mean size). On those molecules ωB97M-V (7%) and CCSD(T) (5%) met our marks. The highest step of one atom's removal didn't predict the measured activation energies of eight whole etches of Si and SiO₂, and missed our mark. Three of those, all by halogens or their atoms, had a stage for which no path to a stable product was found, and the other five were off by 0.8 eV on average (about 80%). These checks, and any counts of repeated searches, are from calculations in our DFT code, another code. The quickest 26 of 28 steps that were searched afresh in both codes had the same sort of outcome, though in one a search found only a part of the path. Their r²SCAN+rVV10 barriers and other energies differed by a mean 0.018 eV (under 2%), and by at most 0.05 eV but for two reaction energies (0.13 and 0.28 eV), whose searches probably found different products. The other 2 weren't compared. RPBE has no dispersion term, so can put a state that dispersion binds, as it does a large adsorbed molecule, far too high. The methods' agreement is therefore also counted without it. One dopant atom in so small a slab is very heavy doping (about 2% of its Si atoms), with no depletion layer. Where its carrier leaves the band for the reacting site, the k-mesh is coarse: in our DFT code a finer one lowered two such barriers on B-doped Si by 0.09 eV (6%). "], "members": [{"member": "As", "note": "Its own record lists a doubt. The path's end has H82 on the far side of Si41 from the bond that parted.", "r²SCAN+rVV10": -0.17, "HSE06-D3(BJ)": -0.16, "rev-vdW-DF2": -0.14, "RPBE": 0.07}, {"member": "P", "note": "Its own record lists a doubt.", "r²SCAN+rVV10": -0.13, "HSE06-D3(BJ)": -0.13, "rev-vdW-DF2": -0.11, "RPBE": 0.06}], "agreement": {"margin": 0.03, "all methods but RPBE": {"on_each_member's_sign": {"agree": 2, "disagree": 0}, "on_each_pair's_order": {"agree": 0, "disagree": 0, "too_close_to_tell": 1}}, "all methods": {"on_each_member's_sign": {"agree": 0, "disagree": 2}, "on_each_pair's_order": {"agree": 0, "disagree": 0, "too_close_to_tell": 1}}, "HSE06-D3(BJ) against r²SCAN+rVV10": {"on_each_member's_sign": {"agree": 2, "disagree": 0}, "on_each_pair's_order": {"agree": 0, "disagree": 0, "too_close_to_tell": 1}, "mean_difference": 0.005, "mean_absolute_difference_as_percent_of_the_mean_size": 3.3, "mean_absolute_difference_in_changes_between_members_as_percent_of_their_mean_size": 25.0}, "rev-vdW-DF2 against r²SCAN+rVV10": {"on_each_member's_sign": {"agree": 2, "disagree": 0}, "on_each_pair's_order": {"agree": 0, "disagree": 0, "too_close_to_tell": 1}, "mean_difference": 0.025, "mean_absolute_difference_as_percent_of_the_mean_size": 16.7, "mean_absolute_difference_in_changes_between_members_as_percent_of_their_mean_size": 25.0}, "RPBE against r²SCAN+rVV10": {"on_each_member's_sign": {"agree": 0, "disagree": 2}, "on_each_pair's_order": {"agree": 0, "disagree": 0, "too_close_to_tell": 1}, "mean_difference": 0.215, "mean_absolute_difference_as_percent_of_the_mean_size": 143.3, "mean_absolute_difference_in_changes_between_members_as_percent_of_their_mean_size": 125.0}}}]}